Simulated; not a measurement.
{"formula": "Mg4Rh2Ag3", "space_group": "P-3m1", "property": "plasma frequency and Fermi velocity", "method": {"name": "r²SCAN", "program": "The DFT code and BoltzTraP2 26.3.1", "known_error": "In our tests on 28 metals, its plasma frequencies missed the measured ones by 13% in the median and were mostly too high, most of all in the magnets Fe and FeSn, at 1.7 and 2.6 times the measured."}, "notes": ["BoltzTraP2 interpolated the bands from 415 irreducible k-points. The sums over the Fermi surface are at 300 K, without spin–orbit coupling. The plasma frequency is Drude's, unscreened. All electrons are taken to have one mean free path λ, which isn't calculated. Correlations that make electrons heavier are left out."], "structure": {"cell": {"a": 4.464, "c": 8.491}, "sites": [["Mg", "2c", 0, 0, 0.321], ["Mg", "2d", "1/3", "2/3", 0.1125], ["Rh", "2d", "1/3", "2/3", 0.7862], ["Ag", "1a", 0, 0, 0], ["Ag", "2d", "1/3", "2/3", 0.4401]], "relaxed_in": "r²SCAN", "starting_structure": "a calculated one from the Alexandria database"}, "values": {"plasma_frequency_eV": 5.35, "rms_fermi_velocity_1e5_m_per_s": 7.75, "resistivity_times_mean_free_path_1e-16_ohm_m2": 14.1, "lowest_plasma_frequency_eV": 4.59, "highest_plasma_frequency_eV": 5.7, "resistivity_times_mean_free_path_along_best_axis_1e-16_ohm_m2": 13.0, "resistivity_times_mean_free_path_along_worst_axis_1e-16_ohm_m2": 16.8}, "ground_state": {"method": "r²SCAN", "program": "dft", "energy_above_hull_meV_per_atom": 57, "magnetic_order": "none"}, "notes_on_the_results": {"notes": ["The plasma frequency is 5.70 eV in the ab plane and 4.59 along c, with a root mean square of 5.35. On their own k-mesh, these sums have 0.30 states per eV and atom at the Fermi level.", "The resistivity times λ is 13.0 × 10⁻¹⁶ Ω m² in the ab plane and 16.8 along c, with a harmonic mean of 14.1."]}, "run_times": {"this_property": ["r²SCAN single point with band energies (9 atoms, 375 k-points, bands at 69 k-points): 16 s on 4 vCPUs (AMD EPYC).", "r²SCAN single point with band energies, 4 runs (9 atoms, 375 k-points): from 9 s (bands at 192 k-points) to 17 s (bands at 320 k-points) on 16 vCPUs (AMD EPYC), summing to 51 s.", "BoltzTraP2, band interpolation and Boltzmann transport, 3 runs (9 atoms, 6 bands): from 17 s (69 irreducible k-points) to 18 s (192 irreducible k-points) on 4 vCPUs (AMD EPYC), summing to 52 s.", "Together these used 18 vCPU-minutes."]}}